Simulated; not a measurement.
{"formula": "Pd8Ga2Te", "space_group": "Immm", "property": "electric field gradients and quadrupole couplings", "method": {"name": "r²SCAN", "program": "our DFT code", "known_error": "In our tests on 74 crystals, 83 quadrupole couplings of various elements lay typically 10% from the measured ones, and within 25% four times in five, though small ones can be far off."}, "notes": ["The gradients are for atoms at rest. Vzz is the tensor's principal value of largest size. A coupling is the size of eQVzz/h, for the isotope's tabulated quadrupole moment Q (Stone, IAEA, INDC(NDS)-0833, 2021). A site's number counts its element's sites in the structure's order.", "Spin–orbit coupling is left out, which can move the gradients at and beside Te. In our tests it moved some heavy elements' by next to nothing, and Bi's in Bi₂Se₃ by over half."], "caution": "Some of these results are doubtful; see the notes after them.", "structure": {"cell": {"a": 4.057, "b": 7.077, "c": 12.055}, "sites": [["Pd", "4g", 0, 0.3074, 0], ["Pd", "4i", 0, 0, 0.1541], ["Pd", "8l", 0, 0.2237, 0.337], ["Ga", "4j", 0.5, 0, 0.3175], ["Te", "2b", 0, 0.5, 0.5]], "relaxed_in": "r²SCAN", "starting_structure": "a calculated one from the Alexandria database"}, "values": {"sites": {"Pd1": {"Vzz_1e21_V_per_m2": -2.53, "asymmetry": 0.23, "isotope": "105Pd", "quadrupole_coupling_size_MHz": 40.3, "highest_NQR_line_MHz": 12.0}, "Pd2": {"Vzz_1e21_V_per_m2": -5.73, "asymmetry": 0.21, "isotope": "105Pd", "quadrupole_coupling_size_MHz": 91.4, "highest_NQR_line_MHz": 27.2}, "Pd3": {"Vzz_1e21_V_per_m2": -2.8, "asymmetry": 0.95, "isotope": "105Pd", "quadrupole_coupling_size_MHz": 44.6, "highest_NQR_line_MHz": 11.9}, "Ga": {"Vzz_1e21_V_per_m2": 2.23, "asymmetry": 0.46, "Vzz_axis": "along c", "isotope": "69Ga", "quadrupole_coupling_size_MHz": 9.22, "highest_NQR_line_MHz": 4.77}, "Te": {"Vzz_1e21_V_per_m2": 3.82, "asymmetry": 0.35}}}, "ground_state": {"method": "r²SCAN", "program": "our DFT code", "energy_above_hull_meV_per_atom": 50, "magnetic_order": "none"}, "notes_on_the_results": {"notes": ["By Löwdin's projections, Ga's p orbital along the axis of Vzz holds 0.70 electrons, and the two across it 0.76 each on average. These counts move charge from anions to cations, so they compare only between sites with like neighbours, and to about 0.03 electron. In our tests an imbalance of under 0.2 electron followed the gradient poorly.", "The gradient at Pd1, Pd2 and Pd3 is what is left of large parts that cancel. In our repeats of gradients over 0.3 × 10²¹ V/m² that passed our other checks, our DFT code's and VASP's sizes differed by over a quarter at 3 of 36 sites of Pd and 12 of 55 of Pt.", "At Pd1, Pd2, Pd3 and Te, a coarser mesh of k-points may change the gradient by up to a quarter, or by 0.04 × 10²¹ V/m² where it is small.", "Where the asymmetry is near 1, Vzz's sign and axis say little.", "The remaining notes are on the crystal's structure and ground state.", "Another structure of this formula, one from Alexandria in space group C2/m, lies 33 meV per atom below the crystal."]}, "run_times": {"this_property": ["Our DFT code, r²SCAN single point with electric field gradients (11 atoms, 1,080 k-points): 28 s on 16 vCPUs (Intel Xeon).", "Our DFT code, r²SCAN single point with electric field gradients (11 atoms, 480 k-points): 65 s on 4 vCPUs (Intel Xeon).", "Our DFT code, r²SCAN single point (11 atoms, 480 k-points): 93 s on 4 vCPUs (Intel Xeon).", "Together these used 18 vCPU-minutes."]}}